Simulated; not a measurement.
{"formula": "Sc3HfIr4", "space_group": "I4/mmm", "property": "plasma frequency and Fermi velocity", "method": {"name": "r²SCAN", "program": "The DFT code and BoltzTraP2 26.3.1", "known_error": "In our tests on 28 metals, its plasma frequencies missed the measured ones by 13% in the median and were mostly too high, most of all in the magnets Fe and FeSn, at 1.7 and 2.6 times the measured."}, "notes": ["BoltzTraP2 interpolated the bands from 2326 irreducible k-points. The sums over the Fermi surface are at 300 K, without spin–orbit coupling. The plasma frequency is Drude's, unscreened. All electrons are taken to have one mean free path λ, which isn't calculated. Correlations that make electrons heavier are left out."], "structure": {"cell": {"a": 4.624, "c": 12.605}, "sites": [["Sc", "2a", 0, 0, 0], ["Sc", "4e", 0, 0, 0.2483], ["Hf", "2b", 0, 0, 0.5], ["Ir", "8g", 0, 0.5, 0.1241]], "relaxed_in": "r²SCAN", "starting_structure": "a calculated one from the Alexandria database"}, "values": {"plasma_frequency_eV": 5.53, "rms_fermi_velocity_1e5_m_per_s": 6.26, "resistivity_times_mean_free_path_1e-16_ohm_m2": 10.9, "lowest_plasma_frequency_eV": 2.5, "highest_plasma_frequency_eV": 6.54, "resistivity_times_mean_free_path_along_best_axis_1e-16_ohm_m2": 7.88, "resistivity_times_mean_free_path_along_worst_axis_1e-16_ohm_m2": 44.5}, "ground_state": {"method": "r²SCAN", "program": "dft", "energy_above_hull_meV_per_atom": 12, "magnetic_order": "none"}, "notes_on_the_results": {"notes": ["The plasma frequency is 6.54 eV in the ab plane and 2.50 along c, with a root mean square of 5.53. On their own k-mesh, these sums have 0.50 states per eV and atom at the Fermi level.", "The resistivity times λ is 7.88 × 10⁻¹⁶ Ω m² in the ab plane and 44.5 along c, with a harmonic mean of 10.9."]}, "run_times": {"this_property": ["r²SCAN single point with band energies, 2 runs (8 atoms, 400 k-points): 16 s (bands at 65 k-points) and 23 s (bands at 153 k-points) on 4 vCPUs (AMD EPYC).", "r²SCAN single point with band energies, 8 runs (8 atoms, 400 k-points): from 11 s (bands at 338 k-points) to 25 s (bands at 1,163 k-points) on 16 vCPUs (AMD EPYC), summing to 2.1 min.", "BoltzTraP2, band interpolation and Boltzmann transport, 5 runs (8 atoms): from 7 s (8 bands, 65 irreducible k-points) to 54 s (8 bands, 2,326 irreducible k-points) on 4 vCPUs (AMD EPYC), summing to 95 s.", "Together these used 43 vCPU-minutes."]}}